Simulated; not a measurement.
{"formula": "SrBiCoRuO6", "space_group": "Pc", "property": "band gap", "method": {"name": "HSE06, without phonons or spin–orbit coupling", "program": "dft", "known_error": "In our tests on 44 magnetic insulators of 3d metals, HSE06 missed the measured gap, mostly an edge of absorption, by 0.7 eV on average, and was usually too wide."}, "notes": ["Whether the gap is direct is judged in the zone of the magnetic cell, which is twice as large as the crystal's primitive cell and folds its bands.", "Spin–orbit coupling, which is left out, may narrow this gap.", "In our tests on 266 insulators with bismuth, it took 0.45 eV off the gap in the median, and up to 1.7.", "An atomic sphere holds only a third to three quarters of a 4d or 5d ion's spin.", "The remaining notes are on the crystal's structure and ground state.", "The magnetic orders were compared without spin–orbit coupling, which is strong on Ru, and can change which is lowest.", "r²SCAN+U can choose the wrong magnetic order, or give one to a crystal that really has none."], "caution": "Some of these results are doubtful; see the notes after them.", "structure": {"cell": {"a": 5.488, "b": 5.705, "c": 9.631, "beta": 124.61}, "sites": [["Sr", "2a", 0, 0.2108, 0], ["Bi", "2a", 0.4824, 0.3166, 0.4763], ["Co", "2a", 0.2569, 0.2424, 0.7479], ["Ru", "2a", 0.7648, 0.2426, 0.2545], ["O", "2a", 0.0512, 0.4414, 0.2407], ["O", "2a", 0.0944, 0.2307, 0.4972], ["O", "2a", 0.4685, 0.2843, 0.0123], ["O", "2a", 0.5127, 0.0542, 0.2928], ["O", "2a", 0.598, 0.4825, 0.7965], ["O", "2a", 0.9224, 0.0306, 0.7154]], "relaxed_in": "r²SCAN+U (U = 2.3 eV on Co)", "starting_structure": "a calculated one from the Alexandria database"}, "values": {"band_gap_eV": 1.89, "gap_type": "indirect", "least_direct_gap_eV": 2.01, "band_gap_with_spin_orbit_eV": null, "sizes_of_the_largest_moments_within_atomic_spheres_μB": {"Co": 2.61, "Ru": 1.57, "O": 0.23}}, "ground_state": {"method": "r²SCAN+U", "program": "dft", "energy_above_hull_meV_per_atom": 7, "band_gap_eV": 1.04, "band_gap_with_spin_orbit_eV": 0.97, "magnetic_order": "antiferromagnetic"}, "notes_on_the_results": {"notes": ["HSE06 can hold up moments and open a false gap in a compound of a 4d or 5d metal that is really a metal, as many ruthenates and molybdates are.", "HSE06 with spin–orbit coupling isn't set up here for magnets. The change that the coupling makes in r²SCAN+U would leave a gap of 1.83 eV, but what it does to this partly filled shell there needn't hold in HSE06."]}, "run_times": {"this_property": ["HSE06 single point with band energies (40 atoms, 16 k-points, bands at 4 k-points, spin-polarised): 95 s on 32 vCPUs (AMD EPYC)."]}}